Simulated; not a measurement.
{"formula": "NiSnF6", "space_group": "R-3", "property": "thermal expansion", "method": {"name": "the quasi-harmonic approximation to first order (Grüneisen's relation), by finite displacements in r²SCAN+U", "program": "The DFT code for the forces and stresses, with our own scripts for the phonons and their sums", "known_error": "In our test of r²SCAN on 31 insulators without moments, mostly simple and all bonded in three dimensions, the mean coefficient near 300 K was typically 9% from the measured one, and nine in ten were within 20%, while the seven whose axes were compared, all uniaxial, were typically 1 × 10⁻⁶/K off along an axis and 4 at worst, which a crystal that expands more may exceed."}, "notes": ["The phonons are frozen waves at 2 special wavevectors, in supercells of up to 32 atoms, with the crystal pulled and pushed by up to 0.8%.", "The modes and the stiffness are kept as at 0 K, so above 300 K a real crystal's coefficient usually rises further than these do.", "The listed modes are at the volume of 0 K, and their Grüneisen parameters are for pressure from all sides. A single mode's is less sure than a group's, above all at a low frequency.", "Left out are defects, melting and other changes of phase, and any anharmonicity beyond the modes' shift with strain.", "The spins are held in their order of 0 K at every temperature, so the change of volume as that order is lost, as in Invar, is left out too, as is their heat capacity.", "Heat's excitation of an ion's low-lying d or f levels isn't calculated, so where such levels are unequally filled the axes can be far off.", "A mean coefficient is over the directions, and at one temperature unless a range is named. The bulk moduli are Reuss's bound. Those at 0 and 300 K are the static lattice's at those temperatures' volumes, so they have only the softening that comes from swelling. The modes are grouped by frequency, and their Grüneisen parameters are weighted by heat capacity. Those, the thermal pressures and any compliances are at the volume of 0 K with zero-point motion, and the mean coefficient is the thermal pressure over three times the modulus there.", "Wavevectors q are in the reciprocal axes of the conventional cell.", "The values leave out spin–orbit coupling.", "The remaining notes are on the crystal's structure and ground state.", "In our tests on five chlorides and bromides, the gap in r²SCAN with a U was up to 1.5 eV too narrow. We have tested no fluoride, whose gap may be several eV too narrow.", "r²SCAN+U can choose the wrong magnetic order, or give one to a crystal that really has none."], "caution": "Some of these results are doubtful; see the notes after them.", "values": {"mean_linear_expansion_at_300_K_1e-6_per_K": 23, "expansion_by_axis_at_300_K_1e-6_per_K": {"a": 35, "b": 35, "c": 0.5}, "thermal_pressure_by_axis_at_300_K_MPa_per_K": {"a": 1.6, "b": 1.6, "c": 1.9}, "compliances_at_0_K_per_TPa": {"S11 + S12": 32.6, "S13": -9.49, "S33": 16.4}, "mean_linear_expansion_by_temperature_1e-6_per_K": {"100 K": 12.2, "200 K": 20, "300 K": 23, "400 K": 25, "500 K": 25, "700 K": null, "1000 K": null, "1300 K": null}, "mean_linear_expansion_from_300_to_1000_K_1e-6_per_K": null, "fully_quasi_harmonic_expansion_at_300_K_1e-6_per_K": null, "mean_gruneisen_parameter_at_300_K": 0.62, "mean_frequency_by_third_of_the_modes_cm-1": {"lowest": 125, "middle": 250, "highest": 501}, "gruneisen_parameter_by_third_of_the_modes": {"lowest": 0.6, "middle": 0.8, "highest": 0.4}, "part_of_mean_expansion_by_third_of_the_modes_1e-6_per_K": {"lowest": 9.2, "middle": 10.5, "highest": 3.7}, "thermal_pressure_at_300_K_MPa_per_K": 1.6, "zero_point_swelling_percent_of_volume": 1.31, "volume_at_300_K_Å3_per_atom": 13.28, "density_at_300_K_g_per_cm3": 4.55, "static_bulk_modulus_GPa": 26, "bulk_modulus_at_0_K_GPa": 23, "bulk_modulus_at_300_K_GPa": 20, "heat_capacity_at_constant_pressure_at_300_K_J_per_K_mol_atoms": 20.9, "specific_heat_at_300_K_J_per_g_K": 0.575, "calculated_wavevectors": [{"at": "q = (0, 0, 3/4)", "percent_of_zone": 25.0, "modes_as_cm-1_and_gruneisen_parameter": [[57, 0.2], [57, 0.2], [77, 0.9], [128, 1.8], [128, 1.8], [166, 0.1], [166, 0.1], [182, 1.01], [201, 0.14], [201, 0.14], [220, 1.47], [251, 0.78], [275, 0.76], [283, 0.73], [283, 0.73], [320, 0.87], [320, 0.87], [328, 1.16], [483, 0.23], [483, 0.23], [555, 0.17], [555, 0.17], [616, 0.04], [644, 0.15]]}, {"at": "q = (0, 1/2, 1/4)", "percent_of_zone": 75.0, "modes_as_cm-1_and_gruneisen_parameter": [[80, 0.7], [85, 0.5], [104, 0.1], [130, 1.0], [135, 0.6], [142, 0.7], [160, 0.6], [173, 0.31], [195, 0.07], [202, 0.84], [226, 0.69], [232, 1.06], [244, 0.83], [272, 1.06], [294, 1.08], [320, 0.79], [332, 0.82], [360, 0.88], [484, 0.23], [514, 0.18], [553, 0.18], [556, 0.19], [605, 0.06], [616, 0.03]]}]}, "measured": ["Measured: volume 13.18 Å³/atom (diffraction)."], "structure": {"cell": {"a": 5.087, "c": 13.856}, "sites": [["Ni", "3a", 0, 0, 0], ["Sn", "3b", 0, 0, 0.5], ["F", "18f", 0.0021, 0.3675, 0.2492]], "relaxed_in": "r²SCAN+U (U = 2.4 eV on Ni)", "starting_structure": "a calculated one from the Materials Project"}, "ground_state": {"method": "r²SCAN+U", "program": "dft", "energy_above_hull_meV_per_atom": 0, "magnetic_order": "antiferromagnetic"}, "notes_on_the_results": {"notes": ["As a check, a set that samples the zone more coarsely (one special wavevector, in a supercell of 32 atoms) gives a mean coefficient of 22.9 × 10⁻⁶/K and a mean Grüneisen parameter of 0.60, both at 300 K. Along an axis the two sets' coefficients differ by up to 1.7 × 10⁻⁶/K. Both sets were chosen from the lattice alone, since none of the learned potentials could guide the choice.", "By 700 K its length along an axis has changed by over 1.7%, beyond which this first-order theory isn't trusted. At face value, and if the crystal stays solid, its mean coefficients in 10⁻⁶/K are 25.9 at 700 K, 26.2 at 1000 K, 26.3 at 1300 K and an average of 25.5 from 300 to 1000 K, none of which is counted as a result.", "The full quasi-harmonic approximation, which lets the crystal soften as it swells, gives 28.1 × 10⁻⁶/K, which differs by over 15%, and so isn't counted as a result. In our test on alkali halides it was 30 to 60% above measurement in PBEsol, and 10 to 25% in r²SCAN, while the first-order value was within 10% in both. Here the full approximation takes each frequency as a straight line in the strain. In our test on seven cubic crystals, a fifth to a third of its rise over the first-order value came from that simplification.", "In the coarser set of wavevectors, the Grüneisen parameters of the groups of modes differ by up to 0.04, and their mean frequencies by up to 1%.", "No mode at these wavevectors has a negative Grüneisen parameter.", "In DFT the crystal has no imaginary mode at the wavevectors that were calculated for these numbers, at the volume that it has at rest. But in the learned potential PET-OMat, which relaxes the structure in place of DFT, the crystal has an imaginary mode of 35i cm⁻¹ at rest or under a slight strain. None of the distortions that DFT tried, which a separate search in learned potentials chose and which were frozen in with nothing relaxed, lowers its energy by as much as 0.3 meV per atom. If it has a very soft mode after all, so few wavevectors miss what that adds.", "A separate calculation of its harmonic spectrum, by frozen waves, found no imaginary mode at its own wavevectors."]}, "run_times": {"this_property": ["The learned potential PET-OMat, relaxation, and quasi-harmonic phonons in supercells (8-atom unit cell): 90 s on 4 vCPUs (Intel Xeon).", "The learned potential PET-OMat, search for soft phonons and shears in small supercells, with nothing relaxed (16-atom unit cell, 9 irreducible q-points): 21 s on 4 vCPUs (Intel Xeon).", "The learned potential PET-MAD, search for soft phonons and shears in small supercells, with nothing relaxed (16-atom unit cell, 9 irreducible q-points): 25 s on 4 vCPUs (Intel Xeon).", "r²SCAN+U single point, 66 runs (spin-polarised): from 18 s (32 atoms, 24 k-points) to 46 s (32 atoms, 30 k-points) on 16 vCPUs, summing to 33 min.", "r²SCAN+U single point, 16 runs (16 atoms, 108 k-points, spin-polarised): 15 to 24 s each on 4 vCPUs (AMD EPYC), summing to 5.3 min.", "Together these used 9.3 vCPU-hours."]}}